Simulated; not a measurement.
{"formula": "FePd2Ag", "space_group": "P4/mmm", "property": "magnetocrystalline anisotropy and orbital moments", "method": {"name": "r²SCAN with spin–orbit coupling, in the projected form, by second variation, summed by tetrahedra", "program": "dft", "known_error": "On 20 ferromagnetic metals in our tests, given their measured structures and orders, it had the measured easy direction for 16 and the anisotropy constant within a factor of two for 10, but another order can reverse its sign. r²SCAN has no unique form for spins that can tilt. On 60 random magnets with small cells, in the DFT code but with smearing, older PAW data and coarser k-meshes, the spin–orbit part in its multicollinear form, which we trust less, differed from the projected form's by a median of 21%, and had the other sign for 6. In the projected form, second variation came within 10% of self-consistent runs for 56 of the 58 of those that had both."}, "notes": ["The anisotropy is for 0 K, and includes the dipolar energy. We haven't tested the orbital moments against measurements.", "The remaining notes are on the crystal's structure and ground state.", "r²SCAN can give a metal moments that are too large, or that the real one lacks, and can choose the wrong order."], "values": {"anisotropy_constant_MJ_per_m3": -0.97, "anisotropy_energy_meV_per_magnetic_atom": -0.36, "easy_plane_at_right_angles_to": "c", "direction_is_clear_of_the_k_point_error": true, "field_that_turns_it_out_of_the_plane_T": 3.2, "spin_magnetisation_T": 0.76, "orbital_moments_μB": {"spins along c": {"Fe": 0.055, "Pd": 0.033}, "spins along a": {"Fe": 0.045, "Pd": 0.032}}}, "structure": {"cell": {"a": 2.907, "c": 7.122}, "sites": [["Fe", "1a", 0, 0, 0], ["Pd", "2h", 0.5, 0.5, 0.2223], ["Ag", "1b", 0, 0, 0.5]], "relaxed_in": "r²SCAN", "starting_structure": "a calculated one from the Alexandria database"}, "ground_state": {"method": "r²SCAN", "program": "dft", "energy_above_hull_meV_per_atom": 0, "magnetic_order": "ferromagnetic"}, "notes_on_the_results": {"notes": ["Spin–orbit coupling is added to the collinear state by second variation. In r²SCAN the spin moments within atomic spheres are Fe 3.44, Pd 0.29 μB.", "The spins lie in the plane at right angles to c. Along c they cost 0.364 meV per magnetic atom more, so K = −0.97 MJ/m³, to within about 0.03 from the k-points and how they are summed.", "In meV per magnetic atom, the energy along a less that along c is made of −0.261 from spin–orbit coupling in second variation with smearing, +0.000 from removing the smearing and −0.103 from the dipolar fields between the atoms (without a sample's shape). Half the change in each element's spin–orbit energy is Fe +0.052, Pd −0.330, Ag +0.025. That splits what two elements cause together equally between them, and would add up to the first part if second order were exact.", "Orbital moments are means over a site's atoms, projected on orthogonalised (Löwdin) atomic orbitals, in second variation, and positive where parallel to the atom's spin.", "As a magnet it has no easy axis, and so no magnetic hardness.", "The dipolar part is summed over the spin density of the run without spin–orbit coupling. It leaves out each atom's field on itself, taking an atom to be all the points that lie nearest to it. With touching spheres as the atoms, it would be −0.102 meV per magnetic atom, in place of −0.103.", "In its projected form, r²SCAN sees the spin density only along the direction that is being tested, so a tilt of the spins away from that direction has no exchange field.", "The finest k-mesh has 8,112 points. The directions' energies are summed on it by tetrahedra, which have no smearing but converge more slowly with the k-mesh. The density, the spin and orbital moments and the elements' shares have a Gaussian smearing of 0.1 eV. The PAW data and the cutoff, of 561 eV, are the defaults of the DFT code."]}, "run_times": {"this_property": ["r²SCAN single point (4 atoms, 1,014 k-points, spin-polarised): 19 s on 4 vCPUs (Intel Xeon).", "NumPy and SciPy, dipolar sum over the spin density: 2 s on 4 vCPUs (Intel Xeon).", "r²SCAN single point with force-theorem magnetic anisotropy, continued from the converged state (4 atoms, 1,014 k-points, 8,112-point k-mesh for the non-self-consistent bands, spin-polarised): 2.6 min on 4 vCPUs (Intel Xeon).", "Together these used 12 vCPU-minutes."]}}